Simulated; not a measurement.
{"material": "amorphous SiO₂/largely crystalline HfO₂ with an oxide layer of 75% Ga and 25% Pr", "family": "dipole layers between amorphous silica and largely crystalline hafnia", "design": {"dopant": "Ga", "codopant": "Pr", "share": 25}, "added_cations_1e14_per_cm2": {"Ga": 5.44, "Pr": 1.81}, "method": "Learned potentials made this structure. NEP89 quenched the two films, and PET-MAD relaxed them, and then, with every mass set to 25 u, melted the middle of the stack at 5000 K, held it at 3200 K for 4.5 ps, cooled it to 1400 K in 9 ps and then to 100 K, and relaxed it. r²SCAN in our DFT code at 500 eV (PAW, Γ point, dipole correction) then relaxed it for up to 12 steps, towards 0.12 eV/Å. Atoms tagged 0 stayed where the potentials put them, and those tagged 2 moved as one body. The undoped stacks' and crystalline oxides' values were calculated beforehand in our DFT code, with the same PAW files. A threshold shift is the vacuum step of a blank, which is the same stack with a layer of HfO₂, less this stack's. The learned potential is poor for open 4f shells, so it melted La in place of Pr, and only the DFT relaxation tells the two apart. There Pr is trivalent, with its 4f electrons held in the core, so their levels are left out of the gap.", "check_against_measurements": "This method missed its check: for six elements, differences between mean shifts were 0.32 V off, where 0.25 was allowed and predicting no change gives 0.44. That supports a large change's direction, and not its size. The other quantities are unchecked. No measured shift was compared for Ga. No measured shift was compared for Pr.", "limits": "There is no silicon channel, gate metal or fixed charge, and the layer was put at the interface by hand. The potentials have no explicit long-range electrostatics. PET-MAD's energies favour large dipoles more than r²SCAN's do, so it probably exaggerates differences between layers. The slab's free faces can set its gap. The melt's height is fixed by an assumed volume for each oxide, which the added thickness mostly repeats.", "note": "This is one small glass. Its step scatters from glass to glass by 0.6 to 1.2 V, depending on the layer, so only the mean of many is a prediction. A state's shares are as our DFT code divides it among the atoms, and another division would give other shares.", "caution": "Some of these results are doubtful; see the notes after them.", "zero_of_the_shifts": "The blank only adds HfO₂ to HfO₂, which should shift nothing, yet its vacuum step lies 0.26 ± 0.05 V from that of the stack with no layer, for an unknown cause. So the zero of these shifts is unsure by about that much, and those from the blank were mostly more negative than the measured ones. This layer's mean shift is negative from the blank and positive from the stack with no layer, so the calculation doesn't show which way it moves a threshold.", "threshold_shift_of_all_cells_V": {"mean": -0.034, "standard_error": 0.068, "cells": 127, "mean_from_the_stack_with_no_layer": 0.227}, "r2SCAN": {"vacuum_step_hafnia_less_silica_eV": -2.32, "slab_gap_eV": 3.89, "highest_filled_state_shares": {"O": 0.95, "Si": 0.0, "Hf": 0.01, "Ga": 0.02, "Pr": 0.02}, "lowest_empty_state_shares": {"O": 0.4, "Si": 0.0, "Hf": 0.58, "Ga": 0.02, "Pr": 0.0}, "threshold_shift_V": 0.424, "largest_force_left_eV_per_angstrom": 0.106, "dopants": {"Ga": {"effective_coordination_number": 4.47, "oxygen_bond_angstrom": 1.886, "share_of_its_oxygens_on_Si": 0.22, "share_of_its_oxygens_on_Hf": 0.78}, "Pr": {"effective_coordination_number": 6.02, "oxygen_bond_angstrom": 2.453, "share_of_its_oxygens_on_Si": 0.31, "share_of_its_oxygens_on_Hf": 0.77}}, "Si_O_Si_bridges": 43, "oxygens_on_one_Si": 10, "O_O_bonds": 0}, "structure_from_the_learned_potentials": {"cell_angstrom": [10.5, 10.5, 29.0], "elements": "O O O O Si Si O Si Si Si Si O O Si O O O O Si O O O Si O O O Si Si O Si Si Si Si O O O O Si O O O Si O Si O O O O Si O O O O O O Si Si O Si O O O O O Si O O O O Si O O Hf O O O O O O O O O O O O O O Hf O Hf O Hf O O Hf O O O O O Hf Hf O Hf O O O O O Hf O Hf Hf Hf O Hf O Hf O Hf O O O O O O Hf Hf Hf O Hf O O O Hf Hf Hf O O O O Hf Hf O O O O Ga O Pr O Ga O O O Ga O Pr Ga O Ga O Ga O", "tags": "11100110101111110100100100100100010101110111101110000011010011101010010111211112112221122211221212112121222222211222121212121112221211212112111211111111111111111111", "positions_angstrom": [[1.715, 2.832, 9.745], [8.44, 9.307, 14.225], [0.234, 5.964, 13.453], [1.158, 9.436, 7.36], [10.282, 9.322, 8.166], [7.448, 3.743, 14.319], [2.618, 2.221, 12.231], [3.871, 9.848, 6.674], [10.151, 0.693, 12.501], [7.702, 5.45, 6.625], [3.765, 0.232, 9.559], [4.498, 6.988, 11.126], [1.52, 4.918, 11.335], [5.64, 6.162, 15.186], [3.972, 8.877, 12.906], [4.954, 0.868, 13.171], [6.388, 6.367, 6.426], [0.435, 9.776, 12.307], [8.786, 3.986, 9.018], [4.925, 8.612, 6.504], [10.219, 4.572, 9.427], [4.45, 1.598, 8.995], [5.206, 7.167, 7.187], [8.557, 0.456, 12.314], [5.641, 7.363, 8.752], [8.546, 9.056, 5.586], [4.166, 7.27, 12.688], [4.771, 2.083, 7.482], [7.656, 3.997, 5.891], [1.26, 4.365, 9.841], [1.164, 9.407, 5.748], [3.706, 4.853, 8.082], [9.131, 0.048, 5.989], [4.779, 4.982, 9.288], [3.899, 6.18, 7.146], [7.936, 3.492, 10.297], [9.299, 10.493, 7.618], [6.896, 4.167, 11.356], [8.846, 8.39, 11.7], [4.183, 5.827, 15.781], [9.624, 7.906, 7.705], [10.39, 8.674, 11.236], [2.742, 6.568, 13.036], [8.04, 9.429, 12.666], [4.747, 10.192, 10.724], [0.422, 7.996, 5.34], [2.333, 0.436, 10.28], [6.696, 5.706, 10.821], [5.439, 6.297, 9.991], [3.931, 3.467, 7.25], [6.352, 2.299, 7.35], [4.395, 0.877, 6.439], [0.125, 0.099, 5.282], [2.744, 9.601, 5.489], [6.415, 7.099, 16.278], [1.756, 1.785, 10.952], [9.46, 7.758, 6.07], [0.833, 7.386, 11.313], [7.792, 2.586, 6.696], [8.871, 6.288, 5.849], [7.656, 4.203, 12.789], [5.502, 3.39, 11.528], [6.573, 4.852, 15.095], [8.246, 1.367, 5.707], [5.01, 9.995, 12.315], [8.867, 2.793, 7.907], [0.197, 1.7, 11.39], [2.251, 5.004, 8.781], [7.91, 5.144, 8.231], [1.323, 6.194, 12.306], [3.472, 9.816, 8.262], [10.424, 9.319, 9.758], [1.868, 2.33, 18.096], [7.853, 9.298, 16.834], [1.465, 9.469, 23.715], [9.193, 6.59, 15.721], [4.916, 10.008, 15.787], [8.293, 2.448, 20.074], [0.446, 5.572, 19.562], [6.707, 5.97, 23.718], [6.587, 1.406, 16.939], [5.348, 6.776, 13.7], [1.779, 7.718, 21.898], [9.523, 9.473, 23.665], [9.519, 5.978, 23.672], [1.863, 7.572, 18.715], [2.826, 0.799, 15.02], [5.56, 0.721, 23.286], [4.31, 4.228, 21.705], [8.152, 5.974, 22.196], [3.264, 9.408, 20.159], [4.088, 7.71, 19.436], [4.31, 0.721, 21.7], [7.035, 4.223, 21.902], [3.117, 4.212, 15.8], [7.034, 0.722, 21.902], [3.448, 5.894, 20.029], [4.266, 5.981, 23.663], [10.414, 9.369, 16.464], [5.51, 2.258, 19.565], [5.564, 4.222, 23.29], [4.057, 0.693, 19.606], [7.034, 7.722, 21.904], [4.439, 4.07, 19.527], [1.783, 0.721, 21.898], [9.562, 0.722, 21.712], [9.521, 2.472, 23.667], [6.708, 9.472, 23.718], [1.78, 4.224, 21.892], [2.898, 9.47, 22.182], [4.266, 9.473, 23.655], [7.093, 1.158, 18.865], [0.148, 7.696, 19.814], [0.317, 0.72, 23.293], [9.561, 4.224, 21.713], [5.559, 7.722, 23.29], [0.339, 2.479, 19.416], [0.318, 4.221, 23.293], [8.709, 4.606, 17.815], [0.315, 7.719, 23.296], [9.18, 7.609, 18.529], [1.464, 5.967, 23.716], [3.026, 2.462, 20.017], [1.464, 2.474, 23.709], [0.202, 9.703, 19.506], [5.856, 4.931, 18.544], [4.992, 1.506, 15.435], [2.9, 5.972, 22.185], [8.15, 9.472, 22.194], [4.267, 2.473, 23.654], [9.462, 4.144, 19.549], [6.708, 2.472, 23.714], [2.655, 0.522, 18.134], [1.554, 3.795, 14.562], [8.152, 2.472, 22.192], [7.424, 6.143, 18.26], [2.899, 2.474, 22.18], [6.06, 7.622, 18.921], [3.851, 2.565, 16.796], [9.562, 7.719, 21.712], [8.189, 5.734, 20.102], [10.354, 5.114, 15.17], [5.86, 8.924, 17.14], [4.309, 7.72, 21.702], [2.804, 4.268, 18.11], [8.948, 3.638, 14.978], [1.384, 5.521, 16.453], [9.069, 8.35, 15.641], [9.074, 0.952, 18.023], [8.75, 1.196, 15.749], [5.586, 10.227, 18.783], [1.484, 1.961, 14.71], [8.156, 10.07, 19.852], [4.25, 3.227, 14.366], [10.46, 1.227, 13.988], [1.735, 5.799, 18.243], [6.822, 2.265, 14.543], [2.4, 9.459, 16.302], [9.827, 0.89, 19.838], [0.762, 2.159, 16.497], [4.351, 2.586, 12.633], [3.968, 8.229, 17.496], [9.241, 9.484, 18.13], [6.473, 9.308, 12.416]]}, "structure_after_r2SCAN": {"cell_angstrom": [10.5, 10.5, 29.0], "elements": "O O O O Si Si O Si Si Si Si O O Si O O O O Si O O O Si O O O Si Si O Si Si Si Si O O O O Si O O O Si O Si O O O O Si O O O O O O Si Si O Si O O O O O Si O O O O Si O O Hf O O O O O O O O O O O O O O Hf O Hf O Hf O O Hf O O O O O Hf Hf O Hf O O O O O Hf O Hf Hf Hf O Hf O Hf O Hf O O O O O O Hf Hf Hf O Hf O O O Hf Hf Hf O O O O Hf Hf O O O O Ga O Pr O Ga O O O Ga O Pr Ga O Ga O Ga O", "tags": "11100110101111110100100100100100010101110111101110000011010011101010010111211112112221122211221212112121222222211222121212121112221211212112111211111111111111111111", "positions_angstrom": [[1.705, 2.793, 9.705], [8.426, 9.324, 14.219], [0.239, 5.933, 13.396], [1.158, 9.436, 7.36], [10.282, 9.322, 8.166], [7.45, 3.651, 14.294], [2.63, 2.227, 12.202], [3.871, 9.848, 6.674], [10.159, 0.627, 12.453], [7.702, 5.45, 6.625], [3.788, 0.221, 9.554], [4.494, 6.94, 11.099], [1.533, 4.853, 11.32], [5.61, 6.035, 15.149], [3.997, 8.815, 12.863], [4.942, 0.809, 13.143], [6.388, 6.367, 6.426], [0.452, 9.711, 12.297], [8.786, 3.986, 9.018], [4.925, 8.612, 6.504], [10.224, 4.558, 9.423], [4.45, 1.598, 8.995], [5.206, 7.167, 7.187], [8.576, 0.377, 12.22], [5.641, 7.363, 8.752], [8.546, 9.056, 5.586], [4.172, 7.211, 12.656], [4.771, 2.083, 7.482], [7.656, 3.997, 5.891], [1.264, 4.329, 9.818], [1.164, 9.407, 5.748], [3.706, 4.853, 8.082], [9.131, 0.048, 5.989], [4.8, 4.963, 9.269], [3.899, 6.18, 7.146], [7.936, 3.485, 10.293], [9.299, 10.493, 7.618], [6.908, 4.163, 11.357], [8.878, 8.298, 11.731], [4.161, 5.706, 15.766], [9.624, 7.906, 7.705], [10.402, 8.613, 11.219], [2.748, 6.513, 13.002], [8.053, 9.376, 12.64], [4.787, 10.156, 10.692], [0.422, 7.996, 5.34], [2.366, 0.408, 10.294], [6.713, 5.701, 10.817], [5.457, 6.276, 9.973], [3.931, 3.467, 7.25], [6.352, 2.299, 7.35], [4.395, 0.877, 6.439], [0.125, 0.099, 5.282], [2.744, 9.601, 5.489], [6.365, 6.986, 16.245], [1.776, 1.766, 10.928], [9.46, 7.758, 6.07], [0.868, 7.338, 11.256], [7.792, 2.586, 6.696], [8.871, 6.288, 5.849], [7.678, 4.181, 12.788], [5.507, 3.403, 11.555], [6.551, 4.736, 15.085], [8.246, 1.367, 5.707], [5.027, 9.94, 12.281], [8.867, 2.793, 7.907], [0.223, 1.651, 11.373], [2.251, 5.004, 8.781], [7.91, 5.144, 8.231], [1.339, 6.147, 12.257], [3.472, 9.816, 8.262], [10.406, 9.303, 9.763], [1.759, 2.213, 18.064], [7.747, 9.202, 16.807], [1.353, 9.326, 23.682], [9.159, 6.52, 15.633], [4.859, 9.93, 15.754], [8.185, 2.322, 20.053], [0.321, 5.446, 19.522], [6.596, 5.827, 23.685], [6.529, 1.366, 16.895], [5.332, 6.677, 13.676], [1.668, 7.575, 21.865], [9.411, 9.33, 23.632], [9.407, 5.834, 23.64], [1.756, 7.442, 18.709], [2.779, 0.733, 14.988], [5.448, 0.578, 23.253], [4.198, 4.085, 21.672], [8.04, 5.831, 22.163], [3.178, 9.28, 20.124], [3.952, 7.576, 19.382], [4.198, 0.578, 21.667], [6.924, 4.08, 21.869], [3.073, 4.112, 15.793], [6.922, 0.579, 21.869], [3.332, 5.751, 20.002], [4.154, 5.838, 23.63], [10.313, 9.289, 16.465], [5.41, 2.131, 19.553], [5.452, 4.079, 23.257], [3.966, 0.563, 19.567], [6.922, 7.579, 21.871], [4.32, 3.931, 19.491], [1.671, 0.578, 21.865], [9.45, 0.579, 21.679], [9.41, 2.329, 23.634], [6.597, 9.329, 23.685], [1.668, 4.081, 21.859], [2.786, 9.327, 22.149], [4.155, 9.33, 23.622], [6.988, 1.053, 18.804], [0.021, 7.562, 19.782], [0.205, 0.577, 23.26], [9.449, 4.081, 21.68], [5.448, 7.578, 23.257], [0.234, 2.357, 19.394], [0.206, 4.078, 23.26], [8.576, 4.485, 17.803], [0.203, 7.576, 23.263], [9.06, 7.481, 18.489], [1.352, 5.824, 23.683], [2.92, 2.323, 19.983], [1.353, 2.331, 23.676], [0.086, 9.562, 19.496], [5.734, 4.811, 18.528], [4.961, 1.422, 15.418], [2.788, 5.829, 22.152], [8.038, 9.329, 22.161], [4.155, 2.33, 23.621], [9.343, 4.016, 19.518], [6.596, 2.329, 23.681], [2.544, 0.409, 18.115], [1.514, 3.713, 14.546], [8.04, 2.329, 22.159], [7.301, 6.02, 18.242], [2.787, 2.33, 22.147], [5.921, 7.503, 18.877], [3.784, 2.457, 16.81], [9.45, 7.576, 21.679], [8.07, 5.608, 20.08], [10.329, 5.053, 15.084], [5.738, 8.794, 17.085], [4.197, 7.577, 21.669], [2.674, 4.148, 18.077], [8.944, 3.551, 14.969], [1.318, 5.448, 16.409], [8.972, 8.277, 15.616], [8.986, 0.838, 18.006], [8.733, 1.111, 15.714], [5.491, 10.131, 18.7], [1.44, 1.886, 14.664], [8.041, 9.943, 19.815], [4.224, 3.149, 14.374], [10.417, 1.16, 13.952], [1.614, 5.68, 18.208], [6.832, 2.17, 14.491], [2.254, 9.429, 16.322], [9.722, 0.764, 19.804], [0.671, 2.024, 16.462], [4.366, 2.541, 12.624], [3.839, 8.134, 17.447], [9.111, 9.367, 18.119], [6.487, 9.245, 12.395]]}, "notes_on_the_results": {"known_limit": "Where our DFT code holds a lanthanide's 4f shell in the core, it uses pslibrary's PAW files with an added f projector. That projector was set by agreement with VASP, so a repeat in VASP isn't wholly independent. "}, "run_times": ["melt and quench of 2 cells with the learned potential PET-MAD, 64 runs (164 atoms): 2,189 to 5,315 s each on 4 vCPUs (AMD EPYC, Intel Xeon).", "r²SCAN relaxation in our DFT code, 127 runs (164 atoms): 112 to 1,288 s each on 16 vCPUs (AMD EPYC, Intel Xeon).", "HSE06 single point in our DFT code, 4 runs (164 atoms): 423 to 804 s each on 16 vCPUs (AMD EPYC, Intel Xeon).", "r²SCAN relaxation in our DFT code (164 atoms): 599 s on 16 vCPUs (AMD EPYC)."]}